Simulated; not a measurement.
{"formula": "Y5ZnAl4", "space_group": "P4/mmm", "property": "Bader charges", "method": {"name": "r²SCAN, with Bader's analysis of the density", "program": "our DFT code", "known_error": "In our tests on over 100 crystals, our DFT code's and VASP's mean charges of an element differed by 0.01 e in the median, and by about 0.3 e at most, in perchlorates, where our DFT code's match a calculation with all the electrons."}, "notes": ["Sites are numbered by element in the order of the structure's list, and are given only where an element's atoms differ by 0.05 e or more.", "A Bader charge is not an oxidation state: in a salt it's usually smaller, and in an alloy it also counts how the atoms share the space.", "Our own script averages the atoms' charges, and gives any maximum of the density on a bond between two like atoms of a non-metal or metalloid to those atoms.", "Electrons between the atoms, as in an electride, count as an atom's unless the density has a maximum there."], "structure": {"cell": {"a": 3.586, "c": 18.076}, "sites": [["Y", "1a", 0, 0, 0], ["Y", "2g", 0, 0, 0.2008], ["Y", "2g", 0, 0, 0.403], ["Zn", "1d", 0.5, 0.5, 0.5], ["Al", "2h", 0.5, 0.5, 0.1002], ["Al", "2h", 0.5, 0.5, 0.3025]], "relaxed_in": "r²SCAN", "starting_structure": "a calculated one from the Alexandria database"}, "values": {"mean_charges_e": {"Y": 1.37, "Zn": -1.35, "Al": -1.37}, "charges_of_unlike_sites_e": {"Y1": 1.34, "Y2": 1.35, "Y3": 1.4, "Al1": -1.35, "Al2": -1.4}, "mean_basin_volumes_Å3": {"Y": 17.7, "Zn": 26.6, "Al": 29.3}}, "ground_state": {"method": "r²SCAN", "program": "our DFT code", "energy_above_hull_meV_per_atom": 26, "magnetic_order": "none"}, "run_times": {"this_property": ["Our DFT code, r²SCAN single point with Bader charges (10 atoms, 392 k-points): 23 s on 4 vCPUs (AMD EPYC)."]}}